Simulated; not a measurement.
{"formula": "NiPt4Au", "space_group": "P4/mmm", "property": "Mössbauer parameters", "of": {"nucleus": "197Au"}, "method": {"name": "r²SCAN", "program": "dft", "known_error": "Those of linear gold(I) were 11 to 38% too small, and those of square-planar gold(III) up to 1.9 mm/s off, most of all where the measured one is near zero. These runs use the DFT code's usual PAW data, as the ground state did."}, "notes": ["The hyperfine field rests on the calculated magnetic order, leaves out its orbital and dipolar parts, which can be as large, and isn't given as a value. It has hardly been tested at this nucleus, and may be several times off.", "Spin–orbit coupling is left out, which can move the gradients at and beside Pt and Au. In our tests it moved some heavy elements' by next to nothing, and Bi's in Bi₂Se₃ by over half.", "The gradients are those of the magnetic state, whose order, uneven filling of the orbitals or slight distortion can give a site a gradient or an asymmetry that the structure's symmetry forbids.", "The remaining notes are on the crystal's structure and ground state.", "r²SCAN can give a metal moments that are too large, or that the real one lacks, and can choose the wrong order."], "values": {"sites": {"Au": {"isomer_shift_mm_per_s": null, "quadrupole_splitting_mm_per_s": -0.15, "Vzz_1e21_V_per_m2": -1.44, "asymmetry": 0, "Vzz_axis": "along c", "contact_hyperfine_field_T": null}}}, "structure": {"cell": {"a": 2.767, "c": 11.696}, "sites": [["Ni", "1a", 0, 0, 0], ["Pt", "2g", 0, 0, 0.3186], ["Pt", "2h", 0.5, 0.5, 0.146], ["Au", "1d", 0.5, 0.5, 0.5]], "relaxed_in": "r²SCAN", "starting_structure": "a calculated one from the Alexandria database"}, "ground_state": {"method": "r²SCAN", "program": "dft", "energy_above_hull_meV_per_atom": 31, "magnetic_order": "ferromagnetic"}, "notes_on_the_results": {"notes": ["The parameters are for atoms at rest. Velocities are for the γ ray of 77.3 keV. The splitting has the sign of eQVzz, for the ground level's tabulated quadrupole moment Q of +547 mb (Stone, IAEA, INDC(NDS)-0833, 2021).", "At Au the isomer shift comes out as −0.63 mm/s.", "At Au, a coarser mesh of k-points changes the quadrupole splitting by 0.02 mm/s.", "At Au the calculation gives a contact hyperfine field of −17.1 T, counted as positive along the crystal's net spin moment.", "By Löwdin's projections in the DFT code, Au's d orbitals hold 9.70 electrons, and dxy + dx²−y² − (dxz + dyz)/2 − dz² is +0.01, with z along the axis of Vzz. These counts move charge from anions to cations, so they compare only between sites with like neighbours, and to about 0.03 electron. A positive imbalance makes Vzz more positive, but uneven p orbitals, which aren't counted, often outweigh it.", "The isomer shift is against a source in Pt, from the density at the nucleus by a straight line that is fitted to the measured shifts of 12 sites. It misses those by nearly a fifth of their range, so the shift isn't given as a value."]}, "run_times": {"this_property": ["r²SCAN single point with electric field gradients (6 atoms, 4,410 k-points, spin-polarised): 48 s on 16 vCPUs (Intel Xeon).", "r²SCAN single point with electric field gradients on a coarser k-mesh as a check (6 atoms, 2,048 k-points, spin-polarised): 3.1 min on 4 vCPUs (Intel Xeon).", "r²SCAN single point (6 atoms, 1,296 k-points, spin-polarised): 78 s on 4 vCPUs (AMD EPYC).", "Together these used 30 vCPU-minutes."]}}